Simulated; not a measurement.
{"formula": "Sc2Si2O7", "space_group": "Fd-3m", "property": "point defect", "of": {"defect": "interstitial Si"}, "method": {"name": "DD-RSH-CAM supercell at one k-point, with the atoms held where r²SCAN left them after a search in PBEsol, and corrected for its size", "program": "VASP 6.6.1, with our DFT code for the band gap and the permittivities, and pydefect 0.10.1 for the correction", "known_error": "This sort of defect wasn't checked systematically, but donors' levels deeper than 0.1 eV were 0.4 eV from measured ones on average, and anion vacancies' 0.2 eV."}, "notes": ["Only its likeliest places were calculated, so a lower one may have been missed. Only the nearest neighbours are listed, so longer bonds may be left out.", "In our tests on nine oxides of Zn, Cd or main-group metals, DD-RSH-CAM's gap was always wider than the measured one, by 0.7 eV on average. So this gap may be too wide, and levels may lie nearer one edge or both than is given.", "The remaining notes are on the crystal's structure and ground state.", "The measured crystal that matches it was made under high pressure, and may be only metastable at normal pressure.", "A real form can lie above another if it is made at high pressure or temperature. DFT can also misrank two forms, as r²SCAN puts rutile above anatase, and hcp Co above bcc.", "The gap in r²SCAN is typically 20 to 30% too narrow, by our tests."], "caution": "Some of these results are doubtful; see the notes after them.", "values": {"host_band_gap_eV": 7.25, "stable_charges": [4, 2, 0], "further_charges_may_be_stable": true, "transition_levels": [{"charges": "+4/+2", "above_valence_band_eV": 4.94, "below_conduction_band_eV": 2.31}, {"charges": "+2/0", "above_valence_band_eV": 6.06, "below_conduction_band_eV": 1.19}]}, "structure": {"origin_choice": 2, "cell": {"a": 9.286}, "sites": [["Sc", "16c", 0, 0, 0], ["Si", "16d", 0.5, 0.5, 0.5], ["O", "8a", 0.125, 0.125, 0.125], ["O", "48f", 0.4261, 0.125, 0.125]], "relaxed_in": "r²SCAN", "starting_structure": "a measured one from the Crystallography Open Database"}, "ground_state": {"method": "r²SCAN", "program": "our DFT code", "energy_above_hull_meV_per_atom": 68, "magnetic_order": "none"}, "notes_on_the_results": {"notes": ["Charges from +4 to 0 were calculated, in a supercell of 88 atoms whose images lie 9.3 Å apart. There, at one mean-value k-point, away from Γ, VASP relaxed 20 defect structures with PBEsol, and then, with r²SCAN, the best at each charge that the defect held. A relaxation stops, often at its first step in the second functional, once it is predicted to gain under 4 meV more in the first or 8 meV in the second, and that gain is counted. One that runs out of steps may have up to 50 meV left. The size correction (after Kumagai and Oba) uses a static permittivity of 23.", "VASP then ran DD-RSH-CAM on five of the defect's structures and on the perfect cell, with the atoms held. Those are the states that were stable in r²SCAN or might become so, and the hybrid hasn't tested any other charge. The valence-band top is the perfect cell's highest level, moved by r²SCAN's step from its k-point to the true top, and the gap of 7.2 eV is DD-RSH-CAM's by our DFT code. DD-RSH-CAM's share of exact exchange falls from 100% at short range to 24% at long range, which is the inverse of the crystal's electronic permittivity, and is half way between at 0.3 Å.", "As the Fermi level rises through the gap, the defect's charge goes from +4 to +2, then 0. (+4/+2) lies 4.94 eV above the valence-band top and 2.31 eV below the conduction-band bottom. It takes more than one electron at once (negative U), and there the charge +3 lies 1.31 eV higher. (+2/0) lies 6.06 eV above the valence-band top and 1.19 eV below the conduction-band bottom. It takes more than one electron at once (negative U), and there the charge +1 lies 0.76 eV higher. No negative state was found to be stable in the gap.", "Counting from the valence-band top, the study from r²SCAN's energies, in HSE06's gap of 5.7 eV, has (+4/+2) at 3.74 eV; (+2/0) at 4.95 eV. That puts (+4/+2) 1.93 eV and (+2/0) 0.73 eV below HSE06's conduction-band bottom.", "At a charge of +2, it has 3 O at 1.68 Å. At a charge of 0, it has 3 O at 1.74 to 2.04 Å, and one Sc atom has moved 1.3 Å away from it. At a charge of +4, it has 6 O at 1.74 Å.", "At a charge of +2, DD-RSH-CAM leaves a force of 0.8 eV/Å, net of any in the perfect cell, on an atom, so that state might gain up to some tenths of an eV by relaxing.", "No run was made at a negative charge, since the search stops where PBEsol shows no level of the defect's own for more electrons, so such a state isn't ruled out.", "The remaining notes are on the crystal's structure and ground state.", "The crystal lies 68 meV per atom above another structure of this formula, a measured one (COD 1528085) in space group C2/m."]}, "run_times": {"this_property": ["Our DFT code, r²SCAN DFPT permittivity and Born charges with their ground state (22 atoms, 4×4×4 k-mesh, further k-points of its own for the field's response): 9 s on 16 vCPUs (AMD EPYC).", "Our DFT code, RPA@r²SCAN dielectric matrix at one q-point with its ground state (22 atoms, 4 k-points, 835 empty bands, 150 eV screening cutoff): 15 s on 16 vCPUs (AMD EPYC).", "Our DFT code, DD-RSH-CAM single point (22 atoms, 3×3×3 k-mesh): 8 s on 16 vCPUs (Intel Xeon 6975P-C).", "Our DFT code, DD-RSH-CAM's screened stand-in single point with band energies (22 atoms, 3×3×3 k-mesh, bands at 3 k-points): 40 s on 16 vCPUs (AMD EPYC).", "Our DFT code, r²SCAN single point (22 atoms, 4×4×4 k-mesh): 7 s on 4 vCPUs (AMD EPYC).", "Our DFT code, HSE06 single point with band energies (22 atoms, 3×3×3 k-mesh, bands at 3 k-points): 28 s on 16 vCPUs (AMD EPYC).", "Our DFT code, r²SCAN single point with band energies (22 atoms, 5×5×5 k-mesh, bands at 4 k-points): 4 s on 4 vCPUs (Intel Xeon 6975P-C).", "Our DFT code, r²SCAN DFPT Γ-point phonons, permittivity and Born charges with their ground state (22 atoms, 4×4×4 k-mesh, further k-points of its own for the field's response): 33 s on 16 vCPUs (AMD EPYC).", "pydefect, finite-size charge corrections, 23 runs: 2 to 3 s each on 4 vCPUs (AMD EPYC), summing to 47 s.", "Its runs, timed or not, include those on the perfect crystal, and the semilocal search for the defect's structures."]}}